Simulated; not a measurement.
{"formula": "Sn3S4", "space_group": "C2/m", "property": "Mössbauer parameters", "of": {"nucleus": "119Sn"}, "method": {"name": "r²SCAN+rVV10", "program": "dft", "known_error": "In our tests its isomer shifts missed 27 measured ones by 0.12 mm/s on average, and its splittings were typically a quarter off, and too large for tin(II)."}, "notes": ["The parameters are for atoms at rest. Velocities are for the γ ray of 23.87 keV. The splitting has the sign of eQVzz, for the excited level's tabulated quadrupole moment Q of −132 mb (Stone, IAEA, INDC(NDS)-0833, 2021). A site's number counts its element's sites in the structure's order.", "The isomer shift is against CaSnO₃ or SnO₂, from the density at the nucleus by a straight line that is fitted to the measured shifts of 27 sites. How well it ranks similar crystals hasn't been tested.", "Spin–orbit coupling is left out, which can move the gradients at and beside Sn. In our tests it moved some heavy elements' by next to nothing, and Bi's in Bi₂Se₃ by over half."], "caution": "The crystal's structure or ground state is in some doubt; see the notes after the results.", "values": {"sites": {"Sn1": {"isomer_shift_mm_per_s": 1.44, "quadrupole_splitting_mm_per_s": -1.26, "Vzz_1e21_V_per_m2": 15.0, "asymmetry": 0.22, "Vzz_axis": "towards a neighbouring S"}, "Sn2": {"isomer_shift_mm_per_s": 3.29, "quadrupole_splitting_mm_per_s": 1.02, "Vzz_1e21_V_per_m2": -11.9, "asymmetry": 0.43, "Vzz_axis": "at 51° to its shortest bond (to S)"}}, "mean_isomer_shift_mm_per_s": 2.68}, "structure": {"cell": {"a": 15.052, "b": 3.766, "c": 6.293, "beta": 108.37}, "sites": [["Sn", "2a", 0, 0, 0], ["Sn", "4i", 0.2588, 0, 0.2745], ["S", "4i", 0.1462, 0, 0.8425], ["S", "4i", 0.4189, 0, 0.7339]], "relaxed_in": "r²SCAN+rVV10", "starting_structure": "a calculated one from the Alexandria database"}, "ground_state": {"method": "r²SCAN+rVV10", "program": "dft", "energy_above_hull_meV_per_atom": 90, "magnetic_order": "none"}, "notes_on_the_results": {"notes": ["By Löwdin's projections, Sn1's valence shell holds 1.24 s and 1.94 p electrons, of which the p orbital along the axis of Vzz holds 0.61 electrons, and the two across it 0.66 each on average; Sn2's valence shell holds 1.75 s and 1.77 p electrons, of which the p orbital along the axis of Vzz holds 0.69 electrons, and the two across it 0.54 each on average. These counts move charge from anions to cations, so they compare only between sites with like neighbours, and to about 0.03 electron. In our tests an imbalance of under 0.2 electron followed the gradient poorly. In a few test crystals an s electron was worth about +3.6 mm/s of shift, and a p electron −0.4.", "The remaining notes are on the crystal's structure and ground state.", "In r²SCAN+rVV10, a gap as narrow as this crystal's is often half the real one, or less."]}, "run_times": {"this_property": ["r²SCAN+rVV10 single point with electric field gradients (7 atoms, 225 k-points): 11 s on 4 vCPUs (AMD EPYC).", "r²SCAN+rVV10 single point (7 atoms, 225 k-points): 15 s on 4 vCPUs (AMD EPYC).", "Together these used 1.7 vCPU-minutes."]}}